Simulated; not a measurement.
{"formula": "LiPrHf2N4", "space_group": "Cmcm", "property": "band gap", "method": {"name": "HSE06, without phonons or spin–orbit coupling, but for the values that name the coupling", "program": "our DFT code", "known_error": "In our tests on six semiconductors with 4f electrons in the core, HSE06's gap was narrower than the measured one, mostly an edge of absorption, by 0.35 eV on average and by up to 0.6."}, "notes": ["HSE06's band edges were sought on its k-mesh, at points where the ground state's bands lie at or near their edges, and where its own levels pointed to a narrower gap. So a place that symmetry doesn't fix is usually taken from those bands, and is only rough.", "Real 4f levels can lie within the gap, and absorb light below it.", "Coordinates of k are in the reciprocal axes of the conventional cell.", "The remaining notes are on the crystal's structure and ground state.", "Pr is calculated as trivalent, with its 4f electrons held in the core, so their moment and levels are left out. Its PAW file is pslibrary's, regenerated with an added f projector that was set by agreement with VASP.", "The ground state's values with spin–orbit coupling are our DFT code's without it, plus the changes that VASP finds in r²SCAN, since our DFT code can't add it with our PAW files that hold 4f electrons in the core."], "values": {"band_gap_eV": 0.81, "gap_type": "indirect", "valence_top_at": "Γ", "conduction_bottom_at": "zone-boundary point k = (0, 1, 0)", "least_direct_gap_eV": 1.12, "least_direct_gap_at": "near k = (0, 0.89, 0)", "band_gap_with_spin_orbit_eV": 0.79, "least_direct_gap_with_spin_orbit_eV": 1.11}, "structure": {"cell": {"a": 3.286, "b": 10.758, "c": 11.019}, "sites": [["Li", "4c", 0, 0.1618, 0.25], ["Pr", "4c", 0, 0.8943, 0.25], ["Hf", "8f", 0, 0.3658, 0.5578], ["N", "4a", 0, 0, 0], ["N", "4c", 0, 0.565, 0.25], ["N", "8f", 0, 0.2614, 0.1088]], "relaxed_in": "r²SCAN", "starting_structure": "a calculated one from the Alexandria database"}, "ground_state": {"method": "r²SCAN", "program": "our DFT code", "energy_above_hull_meV_per_atom": 0, "band_gap_eV": 0.31, "band_gap_with_spin_orbit_eV": 0.29, "magnetic_order_without_4f_moments": "none"}, "notes_on_the_results": {"notes": ["The gap with spin–orbit coupling is HSE06's, less the 0.02 eV that the coupling takes from the gap in VASP's r²SCAN on this structure. That is only an estimate. The least direct gap with it is estimated in the same way. The coupling can't be added in our DFT code, since our PAW files with 4f electrons in the core are only scalar-relativistic."]}, "run_times": {"this_property": ["Our DFT code, HSE06 single point with band energies (16 atoms, 96 k-points, bands at 1 k-point): 2.6 min on 16 vCPUs (Intel Xeon)."]}}